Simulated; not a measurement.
{"formula": "Na2BeGeSe4", "space_group": "I-4", "property": "effective masses", "method": {"name": "r²SCAN without spin–orbit coupling or phonons, as the bare bands' conductivity masses, averaged over each edge's carriers at 300 K", "program": "The DFT code and BoltzTraP2 26.3.1", "known_error": "In our tests against HSE06 with spin–orbit coupling, r²SCAN's mean masses were 8% off for the electrons of 12 semiconductors and 13% off for the holes of nine, which were mostly too light."}, "notes": ["A carrier's mass is the harmonic mean over directions.", "The distance to the next band is the least at one k-point, among the states within 0.1 eV of the edge.", "Coordinates of k are in the reciprocal axes of the conventional cell.", "The remaining notes are on the crystal's structure and ground state.", "The gap in r²SCAN is typically 20 to 30% too narrow, by our tests."], "values": {"electron_mass_mₑ": 1.6, "electron_masses_by_direction_mₑ": {"in the ab plane": 2.8, "along c": 0.87}, "electron_density_of_states_mass_mₑ": 1.9, "effective_density_of_conduction_states_at_300_K_per_cm3": 6.8e+19, "conduction_bottom_at": "zone-boundary point k = (0, 0, 1)", "distance_to_the_next_conduction_band_eV": 1.56, "hole_mass_mₑ": 0.66, "hole_masses_by_direction_mₑ": {"in the ab plane": 1.0, "along c": 0.39}, "hole_density_of_states_mass_mₑ": 0.67, "effective_density_of_valence_states_at_300_K_per_cm3": 1.4e+19, "valence_top_at": "Γ", "distance_to_the_next_valence_band_eV": 0.5}, "structure": {"cell": {"a": 6.562, "c": 8.987}, "sites": [["Na", "2a", 0, 0, 0], ["Na", "2c", 0, 0.5, 0.25], ["Be", "2b", 0, 0, 0.5], ["Ge", "2d", 0, 0.5, 0.75], ["Se", "8g", 0.1767, 0.2471, 0.6128]], "relaxed_in": "r²SCAN", "starting_structure": "a calculated one from the Alexandria database"}, "ground_state": {"method": "r²SCAN", "program": "dft", "energy_above_hull_meV_per_atom": 17, "magnetic_order": "none"}, "run_times": {"this_property": ["r²SCAN single point with band energies, 2 runs (8 atoms, 4×4×4 k-mesh): 7 s (bands at 30 k-points) and 19 s (bands at 52 k-points) on 4 vCPUs.", "r²SCAN single point with band energies, 4 runs (8 atoms, 4×4×4 k-mesh): from 8 s (bands at 227 k-points) to 15 s (bands at 320 k-points) on 16 vCPUs, summing to 46 s.", "BoltzTraP2, band interpolation and Boltzmann transport (8 atoms, 3 bands, 560 irreducible k-points): 30 s on 4 vCPUs (AMD EPYC).", "Together these used 16 vCPU-minutes."]}}